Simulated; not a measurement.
{"formula": "Rh2P", "space_group": "Fm-3m", "property": "relaxed structure and formation energy", "method": {"name": "r²SCAN", "program": "dft", "known_error": "On compounds other than oxides and halides in our tests, it missed measured formation enthalpies by 0.06 eV per atom and volumes by 1.6% on average. Its competing phases and elements may have used any of our builds. Put on one zero, their energies agreed within 0.13 meV per atom in nine of ten, but about one magnetic run in fifty ended in another state."}, "notes": ["A learned potential took the relaxation's first steps, and DFT finished it. No distortion of lower symmetry was looked for, except any that an order of spins or orbitals brings, so the crystal may be unstable against one.", "The hull is built from a list of measured and predicted phases of these elements, in the same method. Most of those were relaxed by a learned potential and then loosely by DFT, which in a few left the potential's cell as it was.", "In our tests the cohesive energies of 22 transition metals missed by 0.4 eV per atom on average, and a compound carries its elements' errors in proportion.", "The states at the Fermi level are averaged over about 0.1 eV.", "The formation energy is relative to fcc Rh and black P (measured enthalpies usually start from red P or else from white P, which lies higher)."], "structure": {"cell": {"a": 5.507}, "sites": [["Rh", "8c", 0.25, 0.25, 0.25], ["P", "4a", 0, 0, 0]], "relaxed_in": "r²SCAN", "before_relaxation": {"source": "a measured one from the Crystallography Open Database", "space_group": "Fm-3m", "cell": {"a": 5.498}, "sites": [["Rh", "8c", 0.25, 0.25, 0.25], ["P", "4a", 0, 0, 0]]}}, "values": {"formation_energy_eV_per_atom": -0.844, "energy_above_hull_meV_per_atom": 0, "cohesive_energy_eV_per_atom": 5.6, "band_gap_eV": 0.0, "states_at_fermi_level_per_eV_per_atom": 0.3, "unenhanced_sommerfeld_coefficient_mJ_per_K2_per_mol_of_atoms": 0.71, "density_g_per_cm3": 9.42, "volume_Å3_per_atom": 13.92, "magnetic_order": "none", "dimensions_of_bonding": 3, "is_polar": false, "nearest_neighbours_Å": {"Rh–P": 2.38}, "neighbours": {"Rh": "4 P at 2.38 Å and 6 Rh at 2.75 Å [RhP₄ tetrahedron]", "P": "8 Rh at 2.38 Å [PRh₈ cube]"}, "lowest_mixture_of_other_formulas": [{"formula": "Rh3P2", "space_group": "P-4m2", "share_of_atoms": 0.833, "formation_energy_eV_per_atom": -0.757, "structure_is_from": "the Materials Project"}, {"formula": "Rh", "share_of_atoms": 0.167}], "energy_above_that_mixture_meV_per_atom": -214}, "measured": ["Measured at an unlisted temperature: a = 5.498 Å (Acta Chemica Scandinavica 14, 893, 1960; COD 1539071). The relaxed volume is 0.5% larger.", "Measured: band gap 0 eV (C1, a metal, no gap).", "Measured: density 9.13 g/cm³ (cubic).", "Measured: volume 13.85 Å³/atom (diffraction).", "Measured: volume 13.90 Å³/atom (diffraction)."], "notes_on_the_results": {"notes": ["Through its 4 P, Rh shares edges with 6 Rh, and corners with 16 Rh (Rh–P–Rh 109 to 180°).", "Learned potentials relaxed some other structures of this formula and put them higher, and DFT didn't calculate them. The nearest are in space groups Pnma and P-62m, and are estimated to lie about 165 and 210 meV per atom higher.", "The relaxed crystal is itself among the listed phases, one from the Materials Project, and the Materials Project or the COD lists a sample in its space group.", "No lower state came from starting with parallel spins."]}, "run_times": {"relaxation_and_ground_state": ["r²SCAN single point, 4 runs (3 atoms): from 4 s (6×6×6 k-mesh, spin-polarised) to 5 s (9×9×9 k-mesh, spin-polarised, light settings) on 4 vCPUs (AMD EPYC), summing to 17 s.", "r²SCAN relaxation, 2 runs (3 atoms): 5 s (1,024 k-points, 3 steps) and 8 s (17×17×17 k-mesh, 5 steps) on 4 vCPUs (AMD EPYC).", "r²SCAN single point with band energies (3 atoms, 1,024 k-points, bands at 177 k-points): 6 s on 4 vCPUs (AMD EPYC).", "Together these used 2.4 vCPU-minutes."]}}